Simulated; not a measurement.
{"formula": "Sr3GeO5", "space_group": "I4/mcm", "property": "band gap under pressure", "method": {"name": "r²SCAN, from cells of slightly less and more volume with the shape and atoms relaxed, at 0 K", "program": "dft", "known_error": "In our tests of r²SCAN on nine mostly stiff crystals without moments, the gap's dE/d ln V was on average 1.0 eV from the measured one and its dE/dP 7 meV per GPa, though a soft crystal's error per GPa can be many times that."}, "notes": ["The remaining notes are on the crystal's structure and ground state.", "The gap in r²SCAN is typically 20 to 30% too narrow, by our tests."], "caution": "The crystal's structure or ground state is in some doubt; see the notes after the results.", "values": {"gap_slope_with_pressure_meV_per_GPa": 39.3, "gap_slope_with_log_volume_eV": -3.43, "least_direct_gap_slope_with_log_volume_eV": -3.43, "hydrostatic_bulk_modulus_GPa": 87.2}, "structure": {"cell": {"a": 6.882, "c": 11.233}, "sites": [["Sr", "4a", 0, 0, 0.25], ["Sr", "8h", 0.1803, 0.6803, 0], ["Ge", "4b", 0, 0.5, 0.25], ["O", "4c", 0, 0, 0], ["O", "16l", 0.1408, 0.6408, 0.347]], "relaxed_in": "r²SCAN", "starting_structure": "a guess, made by putting other elements into a known structure and scaling its cell"}, "ground_state": {"method": "r²SCAN", "program": "dft", "energy_above_hull_meV_per_atom": 24, "band_gap_eV": 3.43, "magnetic_order": "none"}, "notes_on_the_results": {"notes": ["With 2% less and more volume (steps of 0.02 in ln V), and the shape and atoms relaxed, the pressure changes by +1.82 and −1.67 GPa, which is a bulk modulus of 87.2 GPa. Each 1% of volume changes a by 0.40% and c by 0.20%.", "The r²SCAN gap changes by +69 meV when squeezed and by −68 meV when stretched, so dE/d ln V is −3.43 eV and dE/dP is 39.3 meV per GPa.", "The gap stays direct, so the least direct gap has nearly the same slope.", "The remaining notes are on the crystal's structure and ground state.", "Another structure of this formula, one from the Materials Project in space group P4/ncc, lies 18 meV per atom below the crystal."]}, "run_times": {"this_property": ["r²SCAN relaxation in a fixed cell, 5 runs (18 atoms, 144 k-points): from 8 s (1 step) to 11 s (3 steps) on 16 vCPUs (AMD EPYC), summing to 45 s.", "r²SCAN single point with band energies, 3 runs (18 atoms, 32 k-points, bands at 32 k-points): 13 to 14 s each on 4 vCPUs (AMD EPYC), summing to 40 s.", "Together these used 15 vCPU-minutes."]}}